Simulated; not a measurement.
{"material": "ScCo₂ on SiGe(110)", "family": "metallic compounds on silicon and germanium", "design": {"semiconductor": "SiGe", "face": "(110)", "contact": "ScCo2"}, "name": "ScCo₂ on SiGe(110)", "semiconductor": "SiGe", "semiconductor_face": "(110)", "contact": "ScCo2", "contact_structure": "relaxed from COD 1524430", "contact_space_group": "Fd-3m", "spin": "collinear, started from parallel moments", "terminating_element": null, "segregated_element": null, "method": "Periodic cells of alternating semiconductor and contact, each with two interfaces and its own orientation of the contact, which takes the strain. The learned potential PET-MAD chose each cell's endings and arrangement. Our DFT code then relaxed all but the semiconductor's middle in r²SCAN (PAW, 480 eV). A barrier joins r²SCAN's Fermi level to the bulk's HSE06 band edges through the electrostatic potential in that middle, with spin–orbit coupling in the valence edge. It and the interface energy are means of the cell's two interfaces. The interface energy is against the bulk semiconductor and the strained contact, whose strain energy is r²SCAN's, at the chemical potentials given, which are in the middle of any range that is left free, and against the pure element for any added atoms. What any stress in that crystal adds to their difference is taken out. The comparison with measurements doesn't test that strain energy. The interface energy with no reservoir has each cell at the potentials that favour it least, of those that the two crystals allow. A relaxation has settled once its forces are under 0.12 eV/Å and the next step promises under 0.03 eV, or once they are under 0.35 eV/Å and two steps have gained under 0.03 eV.", "check_against_measurements": {"summary": "This method failed its comparison with measurements on such contacts. Against published barriers of 12 compound contacts on Si and Ge, half of them sputtered nitrides and most with one reading, it was 0.30 eV off (root mean square). The difference between two contacts was 0.36 eV off, which is worse than the 0.26 eV of predicting none, and had the right sign in only 7 of 18 pairs that differ by 0.2 eV or more. Three of the nitrides, including the worst miss, had an amorphous layer at the interface, which the calculation lacks, but it fails without them too. SiGe and interface energies are unchecked. So these values are this method's, and aren't known to be a real contact's.", "properties": {}}, "notes": ["every interface is clean and at 0 K; the search lets the outer 3 to 4 Å of each crystal mix, which for a reactive metal can take up most or all of the contact, as that may be only 11 Å thick", "the search is short and can miss the lowest arrangement, and the barriers have no image lowering or band bending", "the k-mesh is shifted to leave out the zone's centre, so states at a band's very edge aren't sampled; a negative barrier means that the Fermi level lies in the band, and its size is rough", "VASP supplied the band edges' small steps from the k-mesh to the true extrema, and the spin–orbit shift", "SiGe is an ordered crystal, which stands for the alloy with equal parts"], "caution": "Some of these results are doubtful; see the notes after them.", "electron_barrier_eV": 0.54, "hole_barrier_eV": 0.5, "hse06_band_gap_eV": 1.03, "interface_energy_J_per_m2": 0.27, "interface_energy_with_no_reservoir_J_per_m2": 0.3, "values_are": "means over the cells", "cells_without_a_result": 0, "barrier_standard_error_eV": 0.14, "barrier_standard_error_is": "from the 0.14 eV by which such a contact's cells usually scatter", "chemical_potentials_against_the_elements_eV": {"Si": 0.01, "Ge": 0.01, "Sc": -0.47, "Co": -0.23}, "cells": [{"contact_face": "(110)", "contact_strains_percent": [-1.5, -1.5], "area_angstrom2": 65.2, "formula": "Co41Ge38Sc21Si38", "electron_barrier_eV": 0.54, "hole_barrier_eV": 0.5, "interface_energy_J_per_m2": 0.27, "depth_of_the_deepest_atom_whose_bonding_differs_from_the_bulks_angstrom": 4.1, "k_mesh": [4, 4, 1], "largest_force_eV_per_angstrom": 0.081, "relaxation_settled": true, "thickest_mixed_layer_angstrom": 2.3, "contact_atoms": 62, "contact_atoms_over_3.6_angstrom_from_the_semiconductors": 32, "structure_from_the_learned_potential": {"lattice_angstrom": [[3.921, 5.545, 0.0], [-7.841, 5.545, 0.0], [2.436, 1.833, 35.9]], "species": ["Co", "Co", "Co", "Co", "Sc", "Sc", "Co", "Co", "Sc", "Sc", "Co", "Co", "Si", "Ge", "Ge", "Co", "Si", "Co", "Ge", "Co", "Si", "Sc", "Ge", "Ge", "Si", "Si", "Si", "Ge", "Si", "Si", "Ge", "Ge", "Ge", "Si", "Si", "Si", "Si", "Ge", "Ge", "Ge", "Si", "Si", "Si", "Ge", "Ge", "Ge", "Si", "Si", "Si", "Ge", "Ge", "Ge", "Si", "Si", "Si", "Ge", "Ge", "Ge", "Si", "Si", "Si", "Ge", "Ge", "Ge", "Si", "Si", "Si", "Ge", "Ge", "Ge", "Si", "Si", "Si", "Ge", "Ge", "Ge", "Ge", "Ge", "Si", "Si", "Ge", "Si", "Si", "Si", "Ge", "Ge", "Ge", "Co", "Si", "Ge", "Co", "Co", "Si", "Ge", "Co", "Sc", "Si", "Co", "Sc", "Sc", "Co", "Sc", "Co", "Co", "Co", "Co", "Co", "Co", "Co", "Co", "Sc", "Sc", "Sc", "Sc", "Co", "Co", "Co", "Co", "Co", "Co", "Co", "Co", "Sc", "Sc", "Sc", "Sc", "Co", "Co", "Co", "Co", "Co", "Co", "Co", "Co", "Sc", "Sc", "Sc", "Sc"], "cartesian_positions_angstrom": [[-2.736, 4.869, -15.039], [1.204, 6.22, -15.033], [-2.721, 9.025, -15.009], [1.209, 2.106, -14.962], [-0.26, 4.104, -13.904], [-1.263, 6.987, -13.904], [-6.581, 5.601, -13.838], [-4.66, 4.149, -13.832], [2.757, 4.256, -13.781], [-4.35, 6.974, -13.71], [-2.71, 2.803, -13.628], [-0.74, 1.342, -13.541], [1.081, 6.262, -12.758], [-2.786, 5.014, -12.577], [-2.635, 9.017, -12.476], [1.252, 2.219, -12.287], [-7.48, 5.766, -11.773], [-5.194, 5.372, -11.712], [-1.101, 2.844, -11.662], [-0.686, 5.405, -11.556], [1.269, 4.218, -11.326], [-0.135, 8.409, -11.255], [-5.743, 7.187, -10.231], [-2.021, 6.92, -9.999], [-3.911, 5.518, -9.93], [3.044, 5.117, -9.945], [0.168, 5.699, -9.584], [-1.887, 1.682, -9.558], [-5.904, 8.153, -7.949], [-1.92, 8.277, -7.987], [-3.94, 4.229, -7.877], [-3.973, 9.588, -7.937], [0.13, 4.204, -7.722], [-1.898, 2.975, -7.651], [-3.926, 5.565, -5.885], [-7.861, 5.474, -5.947], [0.03, 5.602, -5.82], [-1.959, 6.966, -5.928], [-5.915, 6.881, -5.9], [1.998, 6.945, -5.848], [-1.96, 8.317, -3.921], [-5.881, 8.317, -3.921], [-1.96, 2.772, -3.921], [-3.921, 4.158, -3.921], [-3.921, 9.703, -3.921], [0.0, 4.158, -3.921], [-3.921, 5.545, -1.96], [0.0, 0.0, -1.96], [0.0, 5.545, -1.96], [-1.96, 6.931, -1.96], [-5.881, 6.931, -1.96], [1.96, 6.931, -1.96], [-1.96, 8.317, 0.0], [-5.881, 8.317, 0.0], [-1.96, 2.772, 0.0], [-3.921, 4.158, 0.0], [-3.921, 9.703, 0.0], [0.0, 4.158, 0.0], [-3.921, 5.545, 1.96], [-7.841, 5.545, 1.96], [0.0, 5.545, 1.96], [-1.96, 6.931, 1.96], [-5.881, 6.931, 1.96], [1.96, 6.931, 1.96], [-1.96, 8.317, 3.921], [1.96, 2.772, 3.921], [-1.96, 2.772, 3.921], [-3.921, 4.158, 3.921], [-3.921, 9.703, 3.921], [0.0, 4.158, 3.921], [-3.92, 5.576, 5.783], [-7.857, 5.568, 5.848], [0.007, 5.542, 5.979], [-1.96, 6.97, 5.996], [-5.883, 6.919, 5.858], [1.961, 6.952, 5.891], [-3.993, 4.135, 7.658], [-3.97, 9.788, 7.81], [-1.948, 2.873, 7.802], [-5.814, 8.244, 7.85], [0.111, 4.12, 7.974], [-2.189, 8.24, 8.154], [-3.711, 6.043, 9.093], [3.799, 5.686, 9.756], [1.775, 7.171, 9.831], [-5.869, 7.048, 9.98], [-0.764, 8.951, 10.293], [-2.589, 7.543, 10.326], [0.652, 4.741, 10.338], [-1.798, 5.296, 10.552], [-4.19, 5.492, 11.18], [-0.109, 6.851, 11.188], [-3.975, 9.347, 11.192], [-0.376, 2.567, 11.41], [1.78, 3.16, 11.798], [-2.768, 3.366, 12.472], [-4.19, 7.345, 12.566], [-0.31, 4.697, 12.475], [2.129, 5.877, 12.403], [-6.598, 5.983, 12.481], [-2.212, 6.155, 12.649], [-1.73, 8.736, 12.753], [-4.165, 9.465, 13.582], [-4.228, 5.349, 13.781], [-0.212, 6.724, 13.744], [-0.307, 2.498, 13.712], [-2.207, 1.857, 14.862], [-6.187, 4.624, 14.941], [-4.165, 3.259, 14.948], [-0.287, 0.429, 14.844], [1.182, 4.601, 14.84], [-2.741, 7.372, 15.051], [-5.716, 7.399, 14.955], [-1.731, 4.621, 14.917], [-4.228, 5.315, 16.145], [-0.259, 2.533, 16.088], [-0.268, 6.697, 16.112], [-4.235, 9.444, 16.071], [-2.24, 5.999, 17.326], [1.673, 3.228, 17.303], [-4.214, 7.387, 17.333], [-0.272, 4.613, 17.289], [-2.731, 3.214, 17.303], [-6.681, 5.986, 17.329], [2.163, 5.992, 17.272], [-1.737, 8.803, 17.361], [-4.225, 9.464, 18.524], [-0.274, 6.683, 18.515], [-4.205, 5.314, 18.539], [-0.288, 2.534, 18.49], [-6.175, 4.623, 19.755], [-2.237, 1.846, 19.682], [-0.277, 0.463, 19.7], [-4.216, 3.228, 19.726], [-2.733, 7.395, 19.708], [1.175, 4.588, 19.697], [-1.729, 4.62, 19.668], [-5.671, 7.402, 19.701]]}, "structure_relaxed_in_r2scan": {"lattice_angstrom": [[3.921, 5.545, 0.0], [-7.841, 5.545, 0.0], [2.414, 1.814, 36.354]], "species": ["Co", "Co", "Co", "Co", "Sc", "Sc", "Co", "Co", "Sc", "Sc", "Co", "Co", "Si", "Ge", "Ge", "Co", "Si", "Co", "Ge", "Co", "Si", "Sc", "Ge", "Ge", "Si", "Si", "Si", "Ge", "Si", "Si", "Ge", "Ge", "Ge", "Si", "Si", "Si", "Si", "Ge", "Ge", "Ge", "Si", "Si", "Si", "Ge", "Ge", "Ge", "Si", "Si", "Si", "Ge", "Ge", "Ge", "Si", "Si", "Si", "Ge", "Ge", "Ge", "Si", "Si", "Si", "Ge", "Ge", "Ge", "Si", "Si", "Si", "Ge", "Ge", "Ge", "Si", "Si", "Si", "Ge", "Ge", "Ge", "Ge", "Ge", "Si", "Si", "Ge", "Si", "Si", "Si", "Ge", "Ge", "Ge", "Co", "Si", "Ge", "Co", "Co", "Si", "Ge", "Co", "Sc", "Si", "Co", "Sc", "Sc", "Co", "Sc", "Co", "Co", "Co", "Co", "Co", "Co", "Co", "Co", "Sc", "Sc", "Sc", "Sc", "Co", "Co", "Co", "Co", "Co", "Co", "Co", "Co", "Sc", "Sc", "Sc", "Sc", "Co", "Co", "Co", "Co", "Co", "Co", "Co", "Co", "Sc", "Sc", "Sc", "Sc"], "cartesian_positions_angstrom": [[-2.738, 4.912, -15.159], [1.215, 6.273, -15.13], [-2.738, 9.09, -15.125], [1.212, 2.16, -15.001], [-0.271, 4.136, -13.912], [-1.295, 7.023, -14.004], [-6.582, 5.658, -13.892], [-4.65, 4.212, -13.969], [2.76, 4.353, -13.712], [-4.393, 7.045, -13.615], [-2.722, 2.829, -13.822], [-0.739, 1.431, -13.699], [1.016, 6.305, -12.804], [-2.787, 5.032, -12.629], [-2.608, 9.038, -12.539], [1.172, 2.275, -12.274], [-7.343, 5.738, -11.727], [-5.076, 5.326, -11.712], [-1.135, 2.934, -11.628], [-0.734, 5.462, -11.557], [1.226, 4.289, -11.352], [-0.181, 8.407, -11.26], [-5.694, 7.179, -10.284], [-2.034, 6.928, -9.957], [-3.905, 5.511, -9.851], [3.046, 5.142, -9.982], [0.107, 5.719, -9.562], [-1.911, 1.68, -9.585], [-5.898, 8.165, -7.953], [-1.929, 8.272, -7.946], [-3.942, 4.205, -7.828], [-3.974, 9.608, -7.946], [0.122, 4.201, -7.729], [-1.905, 2.958, -7.657], [-3.932, 5.562, -5.863], [-7.862, 5.481, -5.937], [0.028, 5.598, -5.822], [-1.968, 6.96, -5.912], [-5.914, 6.885, -5.906], [1.996, 6.946, -5.847], [-1.96, 8.317, -3.921], [-5.881, 8.317, -3.921], [-1.96, 2.772, -3.921], [-3.921, 4.158, -3.921], [-3.921, 9.703, -3.921], [0.0, 4.158, -3.921], [-3.921, 5.545, -1.96], [0.0, 0.0, -1.96], [0.0, 5.545, -1.96], [-1.96, 6.931, -1.96], [-5.881, 6.931, -1.96], [1.96, 6.931, -1.96], [-1.96, 8.317, 0.0], [-5.881, 8.317, 0.0], [-1.96, 2.772, 0.0], [-3.921, 4.158, 0.0], [-3.921, 9.703, 0.0], [0.0, 4.158, 0.0], [-3.921, 5.545, 1.96], [-7.841, 5.545, 1.96], [0.0, 5.545, 1.96], [-1.96, 6.931, 1.96], [-5.881, 6.931, 1.96], [1.96, 6.931, 1.96], [-1.96, 8.317, 3.921], [1.96, 2.772, 3.921], [-1.96, 2.772, 3.921], [-3.921, 4.158, 3.921], [-3.921, 9.703, 3.921], [0.0, 4.158, 3.921], [-3.918, 5.566, 5.78], [-7.854, 5.565, 5.84], [0.016, 5.54, 5.962], [-1.948, 6.972, 5.993], [-5.876, 6.913, 5.85], [1.962, 6.951, 5.88], [-3.957, 4.144, 7.673], [-3.96, 9.774, 7.801], [-1.933, 2.856, 7.798], [-5.811, 8.233, 7.835], [0.113, 4.116, 7.956], [-2.167, 8.246, 8.139], [-3.693, 6.057, 9.11], [3.823, 5.687, 9.729], [1.798, 7.138, 9.821], [-5.858, 7.042, 9.961], [-0.756, 8.945, 10.329], [-2.591, 7.579, 10.301], [0.623, 4.738, 10.309], [-1.795, 5.347, 10.625], [-4.182, 5.494, 11.217], [-0.07, 6.858, 11.204], [-3.974, 9.315, 11.178], [-0.393, 2.57, 11.438], [1.77, 3.174, 11.734], [-2.781, 3.359, 12.452], [-4.221, 7.36, 12.65], [-0.278, 4.701, 12.602], [2.154, 5.815, 12.319], [-6.579, 5.993, 12.435], [-2.226, 6.168, 12.732], [-1.77, 8.73, 12.77], [-4.187, 9.481, 13.588], [-4.234, 5.358, 13.84], [-0.213, 6.729, 13.797], [-0.301, 2.556, 13.772], [-2.244, 1.834, 14.988], [-6.194, 4.649, 15.068], [-4.176, 3.292, 15.066], [-0.311, 0.406, 14.942], [1.206, 4.627, 14.869], [-2.772, 7.414, 15.152], [-5.75, 7.395, 14.971], [-1.758, 4.61, 15.011], [-4.232, 5.329, 16.318], [-0.291, 2.525, 16.21], [-0.279, 6.705, 16.281], [-4.242, 9.482, 16.197], [-2.249, 6.028, 17.532], [1.65, 3.233, 17.477], [-4.243, 7.424, 17.537], [-0.283, 4.638, 17.472], [-2.713, 3.245, 17.494], [-6.663, 6.041, 17.504], [2.124, 5.955, 17.444], [-1.768, 8.784, 17.575], [-4.22, 9.5, 18.747], [-0.291, 6.718, 18.746], [-4.236, 5.341, 18.76], [-0.292, 2.544, 18.746], [-6.185, 4.669, 20.077], [-2.257, 1.853, 19.944], [-0.3, 0.443, 19.989], [-4.252, 3.255, 19.999], [-2.759, 7.497, 20.063], [1.182, 4.645, 19.988], [-1.782, 4.648, 19.932], [-5.725, 7.394, 20.041]]}}], "notes_on_the_results": {"notes": ["in its cell the two crystals have mixed, so the interface isn't abrupt: the barrier there is that of the mixed layer found, and not of the contact's own crystal and face, and the interface energy includes the heat of that reaction, as far as this thin cell and short search let it go", "the learned potential has no spin; in r²SCAN the moments were started parallel, and some may have turned over; no other start was tried, though another order may lie lower, and the real crystal may be antiferromagnetic or nonmagnetic"]}, "run_times": ["structure search with the learned potential PET-MAD (138 atoms): 720 s on 16 vCPUs (AMD EPYC).", "r²SCAN relaxation in our DFT code (138 atoms): 1,079 s on 16 vCPUs (Intel Xeon).", "r²SCAN single point in our DFT code (138 atoms): 1,091 s on 60 vCPUs (AMD EPYC).", "r²SCAN relaxation of the bulk contact, strained and unstrained, in our DFT code (6 atoms): 657 s on 4 vCPUs (Intel Xeon)."]}